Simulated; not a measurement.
{"formula": "Bi3InSe6", "space_group": "P2_1/m", "property": "band gap under pressure", "method": {"name": "r²SCAN+rVV10, from cells of slightly less and more volume with the shape and atoms relaxed, at 0 K", "program": "dft", "known_error": "In our tests of r²SCAN on nine mostly stiff crystals without moments, the gap's dE/d ln V was on average 1.0 eV from the measured one and its dE/dP 7 meV per GPa, though a soft crystal's error per GPa can be many times that."}, "notes": ["Its molecules, chains or layers are only weakly bound to one another, so the modulus, and any slope per GPa, is rough.", "The remaining notes are on the crystal's structure and ground state.", "The ground state's band edges weren't searched for again with spin–orbit coupling, so its gap with that may be too wide. The ground state's two gaps alone don't show whether spin–orbit coupling has inverted the bands.", "Without spin–orbit coupling, the gap in r²SCAN+rVV10 of a compound of Pb, Bi or Po can be far wider than the real one, as it is in PbTe and Bi₂Te₃.", "With spin–orbit coupling a gap in r²SCAN+rVV10 is usually too narrow, unless the bands are inverted, so it needn't be nearer the real one than the gap without."], "caution": "Some of these results are doubtful; see the notes after them.", "structure": {"cell": {"a": 9.526, "b": 4.068, "c": 14.692, "beta": 92.08}, "sites": [["Bi", "2e", 0.0121, 0.25, 0.1453], ["Bi", "2e", 0.4425, 0.25, 0.7183], ["Bi", "2e", 0.8512, 0.25, 0.4372], ["In", "2e", 0.6573, 0.25, 0.9527], ["Se", "2e", 0.1503, 0.25, 0.4277], ["Se", "2e", 0.1596, 0.25, 0.9821], ["Se", "2e", 0.1561, 0.25, 0.7193], ["Se", "2e", 0.5202, 0.25, 0.1099], ["Se", "2e", 0.5337, 0.25, 0.4074], ["Se", "2e", 0.7989, 0.25, 0.7959]], "relaxed_in": "r²SCAN+rVV10", "starting_structure": "a calculated one from the Alexandria database"}, "values": {"gap_slope_with_pressure_meV_per_GPa": -86.7, "gap_slope_with_log_volume_eV": 2.52, "least_direct_gap_slope_with_log_volume_eV": 2.34, "hydrostatic_bulk_modulus_GPa": 29.1}, "ground_state": {"method": "r²SCAN+rVV10", "program": "dft", "energy_above_hull_meV_per_atom": 17, "band_gap_eV": 0.91, "band_gap_with_spin_orbit_eV": 0.54, "magnetic_order": "none"}, "notes_on_the_results": {"notes": ["With 2% less and more volume (steps of 0.02 in ln V), and the shape and atoms relaxed, the pressure changes by +0.64 and −0.53 GPa, which is a bulk modulus of 29.1 GPa. Each 1% of volume changes a by 0.37%, b by 0.15% and c by 0.48%, and the angles too.", "The r²SCAN+rVV10 gap changes by −51 meV when squeezed and by +50 meV when stretched, so dE/d ln V is 2.52 eV and dE/dP is −86.7 meV per GPa.", "The least direct gap changes by −46 meV when squeezed and by +48 meV when stretched, so its dE/d ln V is 2.34 eV and its dE/dP is −80.7 meV per GPa.", "Spin–orbit coupling may invert the bands, and these values, which leave it out, could then be far off.", "The remaining notes are on the crystal's structure and ground state.", "The crystal's relaxation moved far from the starting structure.", "Another structure of this formula, one from the Materials Project in space group R3m, lies 12 meV per atom below the crystal."]}, "run_times": {"this_property": ["r²SCAN+rVV10 relaxation in a fixed cell, 9 runs (20 atoms, 72 k-points): from 23 s (4 steps) to 1.8 min (7 steps) on 16 vCPUs, summing to 9.8 min.", "r²SCAN+rVV10 single point with band energies, 3 runs (20 atoms, 48 k-points, bands at 52 k-points): 38 to 55 s each on 16 vCPUs (Intel Xeon), summing to 2.3 min.", "Together these used 3.2 vCPU-hours."]}}